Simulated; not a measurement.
{"formula": "BaCo2Ge2", "space_group": "Fddd", "property": "electric field gradients and quadrupole couplings", "method": {"name": "r²SCAN", "program": "dft", "known_error": "In our tests on 74 crystals, none a known magnet or with a U, 83 quadrupole couplings lay typically 10% from the measured ones, but small ones can be far off, and in four salts with nearly degenerate d orbitals Fe's Mössbauer splittings were mostly 1.6 to 3 times too large."}, "notes": ["The gradients are for atoms at rest. Vzz is the tensor's principal value of largest size. A coupling is the size of eQVzz/h, for the isotope's tabulated quadrupole moment Q (Stone, IAEA, INDC(NDS)-0833, 2021).", "The gradients are those of the magnetic state, whose order, uneven filling of the orbitals or slight distortion can give a site a gradient or an asymmetry that the structure's symmetry forbids. Where it makes a site's atoms differ, the largest is given. An NQR line leaves out the hyperfine field of that order, which would split it.", "The remaining notes are on the crystal's structure and ground state.", "r²SCAN puts the magnetic metals Cr, Fe and Co too low in energy beside many of their compounds, so one that has been made can seem unstable, most of all where that element is among its competing phases.", "r²SCAN can give a metal moments that are too large, or that the real one lacks, and can choose the wrong order."], "caution": "Some of these results are doubtful; see the notes after them.", "structure": {"origin_choice": 2, "cell": {"a": 6.388, "b": 10.47, "c": 11.808}, "sites": [["Ba", "8a", 0.125, 0.125, 0.125], ["Co", "16g", 0.125, 0.125, 0.5038], ["Ge", "16f", 0.125, 0.4486, 0.125]], "relaxed_in": "r²SCAN", "starting_structure": "a calculated one from the Alexandria database"}, "values": {"sites": {"Ba": {"Vzz_1e21_V_per_m2": 8.12, "asymmetry": 0.85, "isotope": "137Ba", "quadrupole_coupling_size_MHz": 46.3, "highest_NQR_line_MHz": 25.8}, "Co": {"Vzz_1e21_V_per_m2": 3.27, "asymmetry": 0.89, "Vzz_axis": "at 48° to its shortest bond (to Ge)", "isotope": "59Co", "quadrupole_coupling_size_MHz": 33.2, "highest_NQR_line_MHz": 6.51}, "Ge": {"Vzz_1e21_V_per_m2": 10.8, "asymmetry": 0.4, "isotope": "73Ge", "quadrupole_coupling_size_MHz": 51.4, "highest_NQR_line_MHz": 8.46}}}, "ground_state": {"method": "r²SCAN", "program": "dft", "energy_above_hull_meV_per_atom": 93, "magnetic_order": "antiferromagnetic"}, "notes_on_the_results": {"notes": ["By Löwdin's projections, Co's d orbitals hold 7.94 electrons, and dxy + dx²−y² − (dxz + dyz)/2 − dz² is +0.16, with z along the axis of Vzz. These counts move charge from anions to cations, so they compare only between sites with like neighbours, and to about 0.03 electron. A positive imbalance makes Vzz more positive, but uneven p orbitals, which aren't counted, often outweigh it.", "At Ba and Ge, a coarser mesh of k-points may change the gradient by up to a quarter, or by 0.04 × 10²¹ V/m² where it is small.", "Where the asymmetry is near 1, Vzz's sign and axis say little.", "The remaining notes are on the crystal's structure and ground state.", "Another structure of this formula, one from the Materials Project in space group I4/mmm, lies 40 meV per atom below the crystal."]}, "run_times": {"this_property": ["r²SCAN single point with electric field gradients, 2 runs (10 atoms, spin-polarised): 3.0 min (1,024 k-points) and 3.0 min (2,048 k-points) on 16 vCPUs.", "r²SCAN single point (10 atoms, 8×8×8 k-mesh, spin-polarised): 95 s on 16 vCPUs (Intel Xeon).", "Together these used 2.0 vCPU-hours."]}}